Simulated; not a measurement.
{"formula": "BaAs2O6", "space_group": "C2/c", "property": "point defect", "of": {"defect": "interstitial H"}, "method": {"name": "HSE06 supercell at one k-point, with the atoms held where r²SCAN left them after a search in PBEsol, and corrected for its size", "program": "VASP 6.6.1, with our DFT code for the band gap and the permittivities, and pydefect 0.10.1 for the correction", "known_error": "This sort of defect wasn't checked systematically, but donors' levels deeper than 0.1 eV were 0.3 eV from measured ones on average, and anion vacancies' 0.5 eV."}, "notes": ["Charges from +1 to −1 were calculated, in a supercell of 72 atoms whose images lie 9.8 Å apart. There, at one mean-value k-point, away from Γ, VASP relaxed eleven defect structures with PBEsol, and then, with r²SCAN, the best at each charge that the defect held. A relaxation stops, often at its first step in the second functional, once it is predicted to gain under 4 meV more in the first or 8 meV in the second, and that gain is counted. One that runs out of steps may have up to 50 meV left. The size correction (after Kumagai and Oba) uses a static permittivity of 9.1 to 10.0 by axis.", "Only its likeliest places were calculated, so a lower one may have been missed. Only the nearest neighbours are listed, so longer bonds may be left out.", "The remaining notes are on the crystal's structure and ground state.", "A real form can lie above another if it is made at high pressure or temperature. DFT can also misrank two forms, as r²SCAN puts rutile above anatase, and hcp Co above bcc.", "The gap in r²SCAN is typically 20 to 30% too narrow, by our tests."], "caution": "Some of these results are doubtful; see the notes after them.", "structure": {"cell": {"a": 7.358, "b": 17.848, "c": 4.991, "beta": 128.47}, "sites": [["Ba", "4e", 0, 0.1442, 0.25], ["As", "4e", 0, 0.5344, 0.25], ["As", "4e", 0, 0.6878, 0.25], ["O", "8f", 0.1443, 0.2678, 0.6459], ["O", "8f", 0.1776, 0.4695, 0.6059], ["O", "8f", 0.1834, 0.3844, 0.0374]], "relaxed_in": "r²SCAN", "starting_structure": "a calculated one from the Materials Project"}, "values": {"host_band_gap_eV": 5.0, "stable_charges": [1, -1], "transition_levels": [{"charges": "+1/-1", "above_valence_band_eV": 3.48, "below_conduction_band_eV": 1.52}]}, "ground_state": {"method": "r²SCAN", "program": "our DFT code", "energy_above_hull_meV_per_atom": 10, "magnetic_order": "none"}, "notes_on_the_results": {"notes": ["VASP then ran HSE06 on four of the defect's structures and on the perfect cell, with the atoms held. Those are the states that were stable in r²SCAN or might become so, and the hybrid hasn't tested any other charge. The valence-band top is the perfect cell's highest level, moved by r²SCAN's step from its k-point to the true top, and the gap of 5.0 eV is HSE06's by our DFT code.", "As the Fermi level rises through the gap, the defect's charge goes from +1 to −1. (+1/−1) lies 3.48 eV above the valence-band top and 1.52 eV below the conduction-band bottom. It takes more than one electron at once (negative U), and there the charge 0 lies 0.41 eV higher.", "Counting from the valence-band top, the study from r²SCAN's energies, in the same gap, has (+1/−1) at 3.39 eV.", "At a charge of +1, it has 1 O at 1.04 Å. At a charge of −1, it has 1 O at 1.00 Å, and one O atom has moved 1.0 Å towards it.", "In r²SCAN the lowest state at a charge of −1 came from the proton's own structure, and lies 0.65 eV below the best from the other starting structures. From +1 to that state the H stays bonded to O, and one As–O bond lengthens from 1.69 to 2.09 Å.", "HSE06 often makes so wide a gap too narrow, by a few tenths of an eV or, in the widest, by over 2 eV, so levels may lie further from one edge or both than is given, and one just inside the true gap may be missed.", "The remaining notes are on the crystal's structure and ground state.", "The crystal lies 10 meV per atom above another structure of this formula, one built by analogy with a form of SrAs₂O₆, in space group P6_3/mcm."]}, "run_times": {"this_property": ["Our DFT code, r²SCAN single point (18 atoms, 36 k-points): 9 s on 4 vCPUs (AMD EPYC).", "Our DFT code, HSE06 single point (18 atoms, 24 k-points): 38 s on 16 vCPUs (AMD EPYC).", "Our DFT code, r²SCAN single point with band energies (18 atoms, 72 k-points, bands at 4 k-points): 16 s on 4 vCPUs (AMD EPYC).", "Our DFT code, r²SCAN DFPT Γ-point phonons, permittivity and Born charges with their ground state (18 atoms, 36 k-points, further k-points of its own for the field's response): 40 s on 16 vCPUs (AMD EPYC).", "pydefect, finite-size charge corrections, 15 runs: 2 to 3 s each on 4 vCPUs, summing to 31 s.", "Its runs, timed or not, include those on the perfect crystal, and the semilocal search for the defect's structures."]}}